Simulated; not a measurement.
{"formula": "MnPd3Zn2", "space_group": "Cmmm", "property": "orbital make-up of the electronic states", "method": {"name": "r²SCAN, with Löwdin's projections of the states", "program": "our DFT code", "known_error": "In our tests on 61 crystals, our DFT code and VASP agreed within 0.05 eV on a centre and 1 point on a share nine times in ten, but another choice of orbitals often changes a share by 10 to 60% of itself, and typically moves a centre by 0.1 eV, or by 0.3 for an early metal's d and 0.7 for a metal's p."}, "notes": ["Our DFT code projects the states on free atoms' orbitals, made orthogonal by Löwdin's method, and our own script averages over energy, so counts and shares are approximate.", "A shell's centre is the mean energy of the middle 80% of its filled states, over all its element's atoms, and its marks are the means around their 10% and 90% points. Its count includes its share of the bonds, so a formally empty shell has one too.", "In our tests against measurement (in arXiv:1505.05245 and arXiv:2007.11150), r²SCAN put the d states of Zn and Cd 1.6 to 3.2 eV too high.", "Energies are from the Fermi level, and states are counted down to −12 eV, or −17 for Zn 3d. A shell may have gaps between its marks, so its centre is a mean and needn't be a level. Weight in a distant band can pull a mark far out, and the centre too.", "Densities of states are of both spins, and are converged to about 5%, except beside narrow peaks and in dips. Those at the Fermi level are averaged over about 0.1 eV, so beside a steep edge they take in its tail.", "The remaining notes are on the crystal's structure and ground state.", "r²SCAN can give a metal moments that are too large, or that the real one lacks, and can choose the wrong order."], "caution": "Some of these results are doubtful; see the notes after them.", "values": {"filled_shells": {"Mn 3d": {"electrons_per_atom": 5.4, "centre_eV": -3.55, "lower_mark_eV": -5.1, "upper_mark_eV": -1.8}, "Pd 4d": {"electrons_per_atom": 9.5, "centre_eV": -3.47, "lower_mark_eV": -5.5, "upper_mark_eV": -2.0}, "Zn 3d": {"electrons_per_atom": 10.0, "centre_eV": -7.55, "lower_mark_eV": -7.9, "upper_mark_eV": -6.7}}, "states_at_the_fermi_level_per_eV_per_atom": 0.2, "mean_states_per_eV_per_atom_in_ranges_from_the_fermi_level": {"−1.5 to 0 eV": 0.27, "−0.3 to 0 eV": 0.17, "0 to 0.3 eV": 0.25, "0 to 1.5 eV": 0.45}, "shares_at_the_fermi_level_percent": {"Pd 4d": 20, "Mn 3d": 12, "Zn 3d": 1, "the rest": 67}, "states_at_the_fermi_level_per_eV_per_atom_of_its_element": {"Mn 3d": 0.14, "Pd 4d": 0.081, "Zn 3d": 0.005}}, "structure": {"cell": {"a": 4.08, "b": 12.228, "c": 6.84}, "sites": [["Mn", "4i", 0, 0.1679, 0], ["Pd", "4k", 0, 0, 0.2548], ["Pd", "8n", 0, 0.3344, 0.2571], ["Zn", "2b", 0.5, 0, 0], ["Zn", "2c", 0.5, 0, 0.5], ["Zn", "4j", 0, 0.1674, 0.5]], "relaxed_in": "r²SCAN", "starting_structure": "a calculated one from the Alexandria database"}, "ground_state": {"method": "r²SCAN", "program": "our DFT code", "energy_above_hull_meV_per_atom": 6, "magnetic_order": "antiferromagnetic"}, "notes_on_the_results": {"notes": ["Within 1.5 eV of the Fermi level the density of states, per eV and atom and averaged over about 0.1 eV, is highest (0.63) at the lower end of that range. Within 1.5 eV of the Fermi level it is lowest (0.16) at −0.25 eV.", "The rest of the states lies in shells that aren't named, such as most elements' outer s, or in no orbital, as between the atoms. At the Fermi level it is so large that the named shells are a poor description. Most metals' empty p shells aren't projected on, so their neighbours' counts and shares take in part of that weight."]}, "run_times": {"this_property": ["Our DFT code, r²SCAN single point with density of states (24 atoms, 135 k-points, 960-point k-mesh for the density of states, spin-polarised): 2.4 min on 16 vCPUs (AMD EPYC)."]}}